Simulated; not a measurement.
{"formula": "Fe3Ni3Al2", "space_group": "Pmmm", "property": "magnetic ground state among collinear orders", "method": {"name": "r²SCAN", "program": "dft", "known_error": "On metals of V to Ni other than oxides and halides in our tests, it told rightly whether a magnet has a net moment or is an antiferromagnet in 82 of 96, made strong magnets' net moments 14% too large on average, and gave moments to 13 of 22 that have no magnetic order. Its competing phases and elements may have used any of our builds. Put on one zero, their energies agreed within 0.13 meV per atom in nine of ten, but about one magnetic run in fifty ended in another state."}, "notes": ["The moments are spins alone, and a site's is that within a sphere whose radius is about 0.4 of its atom's shortest bond.", "A label such as Fe1 counts that element's sites, in the structure's order.", "Moments that are too large can reverse the polarisation's sign, as they do in iron.", "r²SCAN puts the magnetic metals Cr, Fe and Co too low in energy beside many of their compounds, so one that has been made can seem unstable, most of all where that element is among its competing phases.", "In our tests r²SCAN made most magnetic metals' net moments too large, a few by over half. A weak moment can be several times too large, and even a large one may not be real."], "caution": "Some of these results are doubtful; see the notes after them.", "structure": {"cell": {"a": 3.993, "b": 4.062, "c": 5.77}, "sites": [["Fe", "1a", 0, 0, 0], ["Fe", "2s", 0.5, 0, 0.248], ["Ni", "1c", 0, 0, 0.5], ["Ni", "1f", 0.5, 0.5, 0], ["Ni", "1h", 0.5, 0.5, 0.5], ["Al", "2r", 0, 0.5, 0.2536]], "relaxed_in": "r²SCAN", "starting_structure": "a calculated one from the Alexandria database"}, "values": {"magnetic_order": "ferromagnetic", "kind_of_order_is_decided_in_this_method": true, "net_moment_μB_per_formula_unit": 9.55, "magnetisation_T": 1.19, "site_moments_μB": {"Fe1": 2.31, "Fe2": 3.05, "Ni1": 0.6, "Ni2": 0.65, "Ni3": 0.4, "Al": -0.05}, "spin_polarisation_at_fermi_level_percent": -51, "list_of_orders": [{"order": "parallel spins", "energy_meV_per_magnetic_atom": 0}, {"order": "spins opposed in none of the Fe1–Fe2 pairs at 2.46 Å, all of the Fe2–Fe2 pairs at 2.93 Å and none of the Fe1–Fe1 pairs at 4.05 Å", "energy_meV_per_magnetic_atom": 12.1}, {"order": "spins opposed in none of the Fe1–Fe2 pairs at 2.46 Å, none of the Fe2–Fe2 pairs at 2.93 Å and all of the Fe1–Fe1 pairs at 4.05 Å", "energy_meV_per_magnetic_atom": 22}, {"order": "spins opposed in all of the Fe1–Fe2 pairs at 2.46 Å, all of the Fe2–Fe2 pairs at 2.93 Å and none of the Fe1–Fe1 pairs at 4.05 Å", "energy_meV_per_magnetic_atom": 192}]}, "ground_state": {"method": "r²SCAN", "program": "dft", "energy_above_hull_meV_per_atom": 75}, "notes_on_the_results": {"notes": ["By their coarse meshes of k-points, the list's energies can be several meV off.", "The polarisation is averaged over about 0.1 eV, and is negative since it favours the minority spin.", "This is the lowest state found from 25 collinear starts. The list's distances and energies, per magnetic atom, are from rougher runs with fewer k-points, on the structure relaxed from parallel spins. With the two compared states relaxed and with the full k-points, the best other state lies 10.7 meV per magnetic atom higher. The list leaves out further states, from +70 up. The atoms that count as magnetic here are all of the Fe and 2/3 of the Ni."]}}